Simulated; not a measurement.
{"formula": "YPd2GeSi", "space_group": "I4mm", "property": "surface energy and work function", "of": {"face": "(0 0 1)", "terminations": ["half a plane of Ge, with Y at 1.14 Å beneath it as cut", "half a plane of Ge, with 2 Pd at 1.43 Å beneath it as cut"]}, "method": {"name": "r²SCAN on a slab", "program": "dft", "known_error": "In our r²SCAN tests, work functions were 0.2 eV too low on average and up to 0.7 (37 faces of 16 crystals), and five elements' mean surface energies within 21% of measurement; compounds' are untested."}, "notes": ["The surface stress is rough: in our test on one face of a metal, it went from 0.8 to 1.9 N/m with the mesh and the thickness.", "The cut leaves half of one plane on each side, and a face that ends in a whole plane can have very different values.", "The cut breaks 22.9 Y–Pd (3.31 Å), 11.5 Pd–Ge (2.53 Å), 11.5 Y–Ge (3.17 Å) and 2.9 Ge–Si (2.37 Å) bonds per nm², for the two new faces together.", "The slab's two sides differ, so its energy and stress are their means, and any pair of numbers is in the order of the terminations.", "The slab is bare and stoichiometric. A learned potential (PET-OMat) chose its cut and starting positions, from which r²SCAN relaxed it, with its middle held. A reconstruction may have been missed, and no other thickness was tried."], "values": {"mean_surface_energy_J_per_m2": 1.36, "work_function_eV": [4.27, 4.58], "mean_tensile_surface_stress_averaged_over_directions_N_per_m": 1.5, "outer_atoms_move_out_from_slab_middle_A": [{"Ge": -0.1}, {"Ge": -0.26}]}, "structure": {"cell": {"a": 4.177, "c": 10.056}, "sites": [["Y", "2a", 0, 0, 0], ["Pd", "4b", 0, 0.5, 0.2444], ["Ge", "2a", 0, 0, 0.3863], ["Si", "2a", 0, 0, 0.6222]], "relaxed_in": "r²SCAN", "starting_structure": "a calculated one from the Open Quantum Materials Database", "slab": {"atoms": 30, "thickness_A": 15.1, "surface_cell": {"a": 5.91, "b": 5.91, "gamma": 90.0}}}, "ground_state": {"method": "r²SCAN", "program": "dft", "energy_above_hull_meV_per_atom": 0, "magnetic_order": "none"}, "notes_on_the_results": {"notes": ["Another cut of this face gives 1.53 J/m², as the mean of its two sides."]}, "run_times": {"this_property": ["The learned potential PET-OMat, first guess at the structure, which DFT may not use (5 atoms): 10 s on 4 vCPUs (AMD EPYC).", "The learned potential PET-OMat, screening and relaxations of candidate slabs, 3 runs (at most 112 atoms): from 31 s (1 face) to 3.2 min (12 faces) on 16 vCPUs (AMD EPYC), summing to 4.4 min.", "r²SCAN relaxation in a fixed cell, 5 runs (cell with vacuum): from 16 s (15 atoms, 81 k-points, 4 steps) to 94 s (30 atoms, 45 k-points, 5 steps) on 16 vCPUs, summing to 4.9 min.", "r²SCAN single point, 5 runs: from 34 s (20 atoms, 169 k-points, cell with vacuum) to 91 s (30 atoms, 100 k-points, cell with vacuum) on 16 vCPUs, summing to 4.9 min.", "r²SCAN single point, 4 runs: from 27 s (5 atoms, 13×13×13 k-mesh) to 2.4 min (5 atoms, 2,275 k-points) on 4 vCPUs (Intel Xeon), summing to 5.5 min.", "Together these used 4.2 vCPU-hours.", "These runs were for 5 cuts of its faces together."]}}